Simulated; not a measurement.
{"formula": "Cs3NaBe2H8", "space_group": "P-3m1", "property": "spin–orbit splittings at the band edges", "method": {"name": "r²SCAN with spin–orbit coupling", "program": "dft", "known_error": "In our tests on 11 semiconductors with no atom heavier than tellurium, r²SCAN's split-off energies were typically 5% under the measured ones (in Carrier and Wei, arXiv:cond-mat/0403409), while its gaps are usually too narrow, and its spin splittings have had only one test against measurement (Sakano et al., arXiv:1205.3005)."}, "notes": ["The bands, and so the gap, were made self-consistent with spin–orbit coupling, with no atom moved.", "The crystal has an inversion, which with time reversal keeps every level twofold, so no band's spins are split.", "The remaining notes are on the crystal's structure and ground state.", "The gap in r²SCAN is typically 20 to 30% too narrow, by our tests."], "structure": {"cell": {"a": 5.884, "c": 7.988}, "sites": [["Cs", "1a", 0, 0, 0], ["Cs", "2d", "1/3", "2/3", 0.2899], ["Na", "1b", 0, 0, 0.5], ["Be", "2d", "1/3", "2/3", 0.7242], ["H", "2d", "1/3", "2/3", 0.9059], ["H", "6i", 0.1972, 0.8028, 0.6611]], "relaxed_in": "r²SCAN", "starting_structure": "a calculated one, made by putting other elements into a structure from the Materials Project or the Crystallography Open Database and relaxing it with the learned potential PET-OMat"}, "values": {"r²SCAN_gap_without_the_coupling_eV": 4.73, "r²SCAN_gap_with_the_coupling_eV": 4.73, "valence_top_at": "Γ", "conduction_bottom_at": "K", "valence_spin_splitting_meV": 0, "valence_spin_splitting_coefficient_α_eV_Å": 0, "conduction_spin_splitting_meV": 0, "conduction_spin_splitting_coefficient_α_eV_Å": 0}, "ground_state": {"method": "r²SCAN", "program": "dft", "energy_above_hull_meV_per_atom": 19, "magnetic_order": "none"}, "notes_on_the_results": {"notes": ["Without the coupling, neither edge is a threefold level that lies clear of the other bands, so no split-off energy is given."]}, "run_times": {"this_property": ["r²SCAN+SOC single point with band energies (14 atoms, 48 k-points, with a search for the band edges over many further k-points): 6 s on 16 vCPUs (AMD EPYC)."]}}